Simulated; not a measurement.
{"title": "The resistivity that dilute C adds to Au", "method": "Plane-wave PAW DFT in our DFT code, at 570 eV with a Fermi–Dirac smearing of 0.1 eV. In a small cell of 64 sites, r²SCAN relaxed each defect from one or more shaken starts with no symmetry, and the lowest end was searched for lower electronic and magnetic states in each functional but LAK, which is run without spin, and only where r²SCAN finds no moment. A moment that gains under 0.01 eV is dropped. That form, and up to two within 0.2 eV of it, were then relaxed with their symmetry held in a large cell of 216 sites at the crystal's own lattice, which chose between them. The resistivity is that of a lone defect in the infinite metal, to all orders in the large cell's self-consistent potential (on 3×3×3 k-points), and is averaged over its equivalent sites and orientations. One at.% is one defect for each 100 of the crystal's atoms. PBEsol, RPBE and LAK take the same structure, scaled to their own volume of the crystal. It's the cold, dilute limit, with no phonons, clusters or Kondo effect, and with no spin–orbit coupling unless that is named.", "our tests": "In our r²SCAN tests on about ten symmetric defects in six good metals, a denser mesh or a smearing of 0.04 eV changed the resistivity by at most 2%, and a cell of half the size by at most 4% (or 5% for one very weak scatterer). On 28 impurities' places, about twice as many fresh starts of the same kinds found nothing lower by more than about 0.01 eV, but other kinds of start often did. The functionals' spread is no bound on the error. Every guest between the sites also had a separate search, which began with it in a host atom's place. That found a lower form for about one in twelve, all in compounds, and their records give that form or tell of it. About half of all the guests between the sites also had a wider search in VASP, which led to a form lower than ours for about 4% of them, so some of the rest probably have one too. Where H, B, C, N, O, F, P, S, Cl or Ar stands for a host atom, it was also searched from farther off that site. That found a lower form or pair at about one site in five, as their records say. Other guests had that search only in a few roomy hosts. About 600 of the searched sites also had a wider search in VASP, which led to a still lower form or pair at about 4% of them, so some of the rest probably have one too.", "lab check": "This method passed its lab check on elemental metals. The main method differed from the measured residual resistivities of 67 solutes and vacancies, in 12 elemental metals, by 30% on average, where our limit for passing is 35%. The 6 vacancies were off by a factor of 1.6 on average (5 too high), and the 12 solutes in cobalt by a factor of 1.6 on average (11 too low). The worst was a magnetic solute, too low by a factor of 4.9 in r²SCAN, but within a quarter in three other functionals. The main method differed from 6 less certain values, among them Ru's only two, by a factor of 2.3 on average. We found no measurement for Rh, Ir or a compound.", "host": {"formula": "Au", "structure": "fcc", "space group": "Fm-3m (225)", "a, b and c in r²SCAN, Å": [4.124, 4.124, 4.124]}, "defects": [{"defect": "C between the sites", "the added resistivity in the dilute limit, in µΩ·cm per at.%, as a mean over directions": {"r²SCAN": 8.72, "PBEsol": 8.54, "RPBE": 8.75, "LAK": 8.96}, "the methods' range, as % of their mean": 5, "that resistivity from the small cell, in r²SCAN": {"relaxed": 8.69, "relaxed, with spin–orbit coupling": 8.84}, "the relaxed defect, in r²SCAN": {"nearest atoms' distances from it, Å (and those of their sites in the perfect crystal)": ["4 Au at 2.03 (1.79)"], "largest move of a host atom, Å": 0.24, "swelling of the crystal at a fixed number of sites, Å³, from the stress": 15.0, "Bader charge, e": -0.34}, "search": {"starts": 4, "of which ended in this form": 3, "next lowest ends, in r²SCAN": [{"eV higher, in the large cell": 0.21, "nearest atoms": {"Au": 6}, "shortest distance, Å": 2.18}]}}, {"defect": "C bound to a vacancy on the Au site", "the added resistivity in the dilute limit, in µΩ·cm per at.%, as a mean over directions": {"r²SCAN": 10.3, "PBEsol": 10.0, "RPBE": 10.4, "LAK": 10.7}, "the methods' range, as % of their mean": 7, "that resistivity from the small cell, in r²SCAN": {"relaxed": 10.2, "with the host's atoms left on their sites": 9.82, "relaxed, with spin–orbit coupling": 10.3}, "the relaxed defect, in r²SCAN": {"nearest atoms' distances from it, Å (and those of their sites in the perfect crystal)": ["1 Au at 2.07 (1.86)", "4 Au at 2.12 (2.07)"], "largest move of a host atom, Å": 0.21, "distance from the site's middle, Å": 2.26, "swelling of the crystal at a fixed number of sites, Å³, from the stress": 4.3, "Bader charge, e": -0.42}, "search": {"starts": 4, "of which ended in this form": 2, "next lowest ends, in r²SCAN": [{"eV higher, in the large cell": 0.08, "nearest atoms": {"Au": 4}, "shortest distance, Å": 2.01}, {"eV higher, in the small cell": 0.46, "nearest atoms": {"Au": 3}, "shortest distance, Å": 2.02}]}}], "where it sits": {"about": "Each place's energy over the lowest one's, in eV, with any host atom that it replaces returned to the crystal. Vibrations are left out, and this doesn't say how much dissolves.", "between the sites": {"r²SCAN": 0.0, "PBEsol": 0.0, "RPBE": 0.0}, "bound to a vacancy on the Au site": {"r²SCAN": 0.28, "PBEsol": 0.29, "RPBE": 0.17}}, "series": ["The resistivity of C between the sites in conductors for wiring", "The resistivity of foreign atoms between the sites of Au", "The resistivity of C in place of an atom in conductors for wiring", "The resistivity of foreign atoms on the Au site of Au"], "structures, in r²SCAN": {"crystal": {"primitive vectors, Å": [[0.0, 2.0622, 2.0622], [2.0622, 0.0, 2.0622], [2.0622, 2.0622, 0.0]], "atoms, Å": ["Au 0 0 0"], "supercell, in primitive vectors": [[6, 0, 0], [0, 6, 0], [0, 0, 6]]}, "C between the sites": {"place in the crystal, Å": [1.031, 1.031, 1.031], "nearest atoms, from there": ["C 0 0 0", "Au -1.171 -1.171 -1.171", "Au 1.171 1.171 -1.171", "Au 1.171 -1.171 1.171", "Au -1.171 1.171 1.171", "Au 3.122 1.037 1.037", "Au -1.037 -3.122 1.037", "Au -1.037 1.037 -3.122", "Au 1.037 3.122 1.037", "Au -3.122 -1.037 1.037", "Au 1.037 1.037 3.122", "Au -1.037 -1.037 3.122", "Au -3.122 1.037 -1.037", "Au -1.037 3.122 -1.037", "Au 1.037 -1.037 -3.122", "Au 1.037 -3.122 -1.037", "Au 3.122 -1.037 -1.037"]}, "C bound to a vacancy on the Au site": {"place in the crystal, Å": [0.0, 0.0, 0.0], "nearest atoms, from there": ["C 0 -2.263 0", "Au -2.091 -1.889 0", "Au 0 -1.889 2.091", "Au 0 -1.889 -2.091", "Au 2.091 -1.889 0", "Au 2.027 2.027 0", "Au 0 2.027 -2.027", "Au 0 2.027 2.027", "Au -2.027 2.027 0", "Au 2.079 0.073 2.079", "Au -2.079 0.073 -2.079", "Au -2.079 0.073 2.079", "Au 2.079 0.073 -2.079", "Au 0 4.099 0", "Au 0 0.033 4.162", "Au -4.162 0.033 0", "Au 4.162 0.033 0", "Au 0 0.033 -4.162", "Au 0 -4.332 0"]}}, "run_times": ["r²SCAN relaxation of the perfect crystal in our DFT code (1 atoms): 6 s on 8 vCPUs (AMD EPYC).", "r²SCAN relaxations from several starts, without symmetry, in our DFT code, 2 runs (64 to 65 atoms): 2,872 to 3,166 s each on 16 vCPUs (AMD EPYC 9755).", "r²SCAN relaxation in our DFT code, 3 runs (216 to 217 atoms): 231 to 906 s each on 16 vCPUs (AMD EPYC 9755, Intel Xeon 6975P-C).", "r²SCAN search for lower electronic states in our DFT code, 2 runs (64 to 65 atoms): 998 to 2,053 s each on 16 vCPUs (Intel Xeon, Intel Xeon 6975P-C).", "PBEsol stresses of the perfect crystal, for its volume, in our DFT code (1 atoms): 8 s on 8 vCPUs (AMD EPYC).", "PBEsol search for lower electronic states in our DFT code, 2 runs (64 to 65 atoms): 422 to 481 s each on 16 vCPUs (Intel Xeon).", "RPBE stresses of the perfect crystal, for its volume, in our DFT code (1 atoms): 7 s on 8 vCPUs (AMD EPYC).", "RPBE search for lower electronic states in our DFT code, 2 runs (64 to 65 atoms): 848 to 928 s each on 16 vCPUs (Intel Xeon).", "r²SCAN residual resistivity in our DFT code, 4 runs (64 to 217 atoms): 52 to 724 s each on 16 vCPUs (AMD EPYC, Intel Xeon, Intel Xeon 6975P-C).", "PBEsol residual resistivity in our DFT code, in which at least one calculation stopped for want of memory, 2 runs: 538 to 966 s each on 16 vCPUs (Intel Xeon, Intel Xeon Platinum 8375C).", "PBEsol residual resistivity in our DFT code, 2 runs (216 to 217 atoms): 22 to 29 s each on one H100.", "RPBE residual resistivity in our DFT code, in which at least one calculation stopped for want of memory, 2 runs: 223 to 885 s each on 16 vCPUs (AMD EPYC, Intel Xeon).", "RPBE residual resistivity in our DFT code, 2 runs (216 to 217 atoms): 23 to 26 s each on one H100.", "LAK stresses of the perfect crystal, for its volume, in our DFT code (1 atoms): 8 s on 8 vCPUs (AMD EPYC).", "LAK residual resistivity in our DFT code, in which at least one calculation stopped for want of memory, 2 runs: 320 to 494 s each on 16 vCPUs (AMD EPYC).", "LAK residual resistivity in our DFT code, 2 runs (216 to 217 atoms): 30 to 33 s each on one H100.", "r²SCAN+SOC residual resistivity in our DFT code, 2 runs (64 to 65 atoms): 691 to 1,799 s each on 16 vCPUs (Intel Xeon).", "r²SCAN single point on the perfect supercell in our DFT code, 2 runs (64 to 216 atoms): 9 to 93 s each on 16 vCPUs (AMD EPYC, Intel Xeon).", "PBEsol single point on the perfect supercell in our DFT code (216 atoms): 62 s on 16 vCPUs (Intel Xeon).", "RPBE single point on the perfect supercell in our DFT code (216 atoms): 108 s on 16 vCPUs (Intel Xeon Platinum 8259CL).", "r²SCAN stresses of the perfect crystal, for its volume, in our DFT code (1 atoms): 6 s on 8 vCPUs (AMD EPYC).", "r²SCAN relaxation in our DFT code, in which at least one calculation stopped for want of memory: 160 s on 16 vCPUs (Intel Xeon).", "r²SCAN relaxation in our DFT code (216 atoms): 54 s on one H100.", "r²SCAN residual resistivity in our DFT code, in which at least one calculation stopped for want of memory: 669 s on 16 vCPUs (Intel Xeon 6975P-C).", "r²SCAN residual resistivity in our DFT code (216 atoms): 33 s on one H100."]}